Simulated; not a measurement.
{"formula": "Hg2CdS3", "space_group": "Cmc2_1", "property": "lattice thermal conductivity", "of": {"temperature_K": 600}, "method": {"name": "the phonons' Boltzmann equation with three-phonon, four-phonon and isotope scattering, and wave-like tunnelling between branches, on forces from r²SCAN+rVV10", "program": "The DFT code, phono3py 4.13 and FourPhonon 1.3, with our own scripts for the force constants", "known_error": "In our tests near 300 K, some in PBEsol, crystals that were too anharmonic for this method or had imaginary modes came out at 0.3 to 4 times the measured value."}, "notes": ["Hg and Cd are ordered here on sites with like surroundings, over which a real sample may mix them at random. The conductivity is the ordered model's. Scattering by disorder is left out, so the disordered alloy's may be several times lower, above all where it mixes unlike masses.", "Wavevectors q are in the reciprocal axes of the conventional cell.", "The values leave out spin–orbit coupling."], "caution": "Some of these results are doubtful; see the notes after them.", "values": {"conductivity_W_per_m_K": null}, "structure": {"cell": {"a": 12.475, "b": 7.204, "c": 6.789}, "sites": [["Hg", "8b", 0.1667, 0.1674, 0], ["Cd", "4a", 0, 0.3338, 0.4987], ["S", "4a", 0, 0.3359, 0.1254], ["S", "8b", 0.1655, 0.1673, 0.6227]], "relaxed_in": "r²SCAN+rVV10", "starting_structure": "a calculated one from the Alexandria database"}, "ground_state": {"method": "r²SCAN+rVV10", "program": "dft", "energy_above_hull_meV_per_atom": 32, "magnetic_order": "none"}, "notes_on_the_results": {"notes": ["The conductivity isn't settled, since in displacements as large as thermal motion's at 600 K the cubic forces are 36.7% of the harmonic ones, and we trust force constants of the lattice at rest only up to 30%. The fitted force constants give no imaginary phonon.", "Its phonons' widths are on average 20.9% of their frequencies, counting none as over 100%, where we trust this perturbation theory only up to 8%. Without four-phonon scattering, whose calculated rates are unsure once they are so high, the mean width would be 8.1%. The solution itself came to 0.35 W/(m K), as a mean over directions. That and the figures below may be far off, and count as no values. In our tests, crystals that were too anharmonic mostly came out at 0.4 to 0.9 times their measured conductivities, but CuI at 4 times. The force constants were fitted to the forces in 118 randomly displaced supercells, with Born charges found by perturbation theory with r²SCAN.", "By direction, the solution came to 0.34 W/(m K) along a, 0.33 along b and 0.38 along c.", "The heat capacity is 1.60 MJ/(m³ K). In displacements as large as classical thermal motion's, the cubic forces are 37% of the harmonic ones. The strongest bonds set that figure, which says little of a loosely held atom. Over all the modes, most of which carry little heat, the phonons' widths are on average 20.9% of their frequencies, and would be 8.1% without four-phonon scattering. Four-phonon collisions make 52% of the scattering of those that carry the heat.", "Half of the heat is carried by phonons below 36 cm⁻¹, and nine tenths below 104, in a spectrum that reaches 295 and whose widest gap runs from 116 to 190. Half is carried by free paths of over 1.9 nm, in modes that hold 1.3% of the heat capacity. Half is carried by phonons that are faster than 1.3 km/s, and half by those that live longer than 1.1 ps. These medians follow whichever modes still carry the heat, so more scattering can raise them.", "By frequency, in steps of 25 cm⁻¹ from zero, the shares of the heat are 43, 12, 18, 15, 3, 0, 0, 0, 2 and 2%, with 3% above 250. By branch, counted from the lowest at each wavevector, the first 6 carry 19, 18, 4, 3, 2 and 1%, and the other 30 together 53%.", "These are the 8 modes with the largest shares of the heat on this mesh of 810 wavevectors, each with its number of equivalent wavevectors, its frequency, speed and lifetime, and their joint share: branch 2 at q = (1/5, 0, 1/9), ×4, 11 cm⁻¹, 2.1 km/s, 8.7 ps, 2.9%; branch 2 at q = (0, 1/9, 1/9), ×4, 11 cm⁻¹, 2.3 km/s, 7.3 ps, 2.9%; branch 1 at q = (1/5, 1/9, 1/9), ×8, 11 cm⁻¹, 1.7 km/s, 6.8 ps, 2.5%; branch 1 at q = (1/5, 0, 0), ×2, 7 cm⁻¹, 1.4 km/s, 29 ps, 2.3%; branch 1 at q = (1/5, 0, 1/9), ×4, 10 cm⁻¹, 1.3 km/s, 18 ps, 2.2%; branch 1 at q = (1/5, 1/9, 0), ×4, 10 cm⁻¹, 1.2 km/s, 18 ps, 2.0%; branch 2 at q = (1/5, 0, 0), ×2, 8 cm⁻¹, 1.4 km/s, 19 ps, 1.7%; branch 4 at q = (1/5, 1/9, 0), ×4, 25 cm⁻¹, 3.1 km/s, 2.2 ps, 1.5%. The modes nearest Γ also stand for the longer waves that the mesh misses, so their shares, and those of the lowest frequencies, depend on the mesh. The four-phonon rates are sampled at random, so the lifetime and share of a mode that is scattered mostly that way can be far off.", "It would be 104% higher without four-phonon scattering, the same with one isotope of each element, and the same by relaxation times, which treat every collision as resisting the flow. Tunnelling between modes gives 58% of it, or 0.20 W/(m K), which is left out of the shares of the heat above. Our own correction for the longest sound waves, which phono3py's mesh samples poorly, gives 5% of the conductivity. In grains of 100 nm, whose walls scatter every phonon, it is 0.34 W/(m K), or 97% as much. Of the heat in those grains, tunnelling aside, half is carried below 43 cm⁻¹ and nine tenths below 107, and the lowest three branches carry 38%. With the bulk crystal's tunnelling, the conductivity within such a grain is 0.33 W/(m K) along a, 0.32 along b and 0.37 along c. Tunnelling isn't calculated again for the mean values without four-phonon scattering, with one isotope of each element and in grains, but is held at 0.20 W/(m K).", "By the fitted force constants, the lowest optical mode at Γ is 22 cm⁻¹, moving the atoms mostly along a, with 84% of its kinetic energy on Hg; and the lowest mode of the waves that double the cell, at q = (0, 0, 1/2), is 15 cm⁻¹, with 93% of its kinetic energy on Hg. Under 40 cm⁻¹ the fit can be off by tens of cm⁻¹, and can hide a weak instability.", "At 600 K its phonons are strongly damped. Heat then also shifts their frequencies, which is left out, and can change the value by a third or more.", "A separate calculation of its harmonic spectrum, by frozen waves, found no imaginary mode at its own wavevectors.", "The remaining notes are on the crystal's structure and ground state.", "In r²SCAN+rVV10, a gap as narrow as this crystal's is often half the real one, or less."]}, "run_times": {"this_property": ["Drawing of randomly displaced supercells: 2 s on 4 vCPUs (AMD EPYC).", "r²SCAN+rVV10 single point, 122 runs: from 16 s (36 atoms, 16 k-points) to 79 s (36 atoms, 4×4×4 k-mesh) on 16 vCPUs, summing to 79 min.", "r²SCAN DFPT permittivity and Born charges with their ground state (12 atoms, 120 k-points, further k-points of its own for the field's response): 2.3 min on 16 vCPUs (AMD EPYC).", "phono3py and FourPhonon, phonon Boltzmann transport with three-phonon scattering and randomly sampled four-phonon processes, after a fit of force constants to given forces (12 atoms, 810 three-phonon q-points): 5.1 min on 16 vCPUs (AMD EPYC).", "Together these used 23 vCPU-hours."]}}